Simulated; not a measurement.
{"formula": "Pd2Pt7", "space_group": "P-31m", "property": "magnetic moments under pressure", "method": {"name": "r²SCAN, from cells of slightly less and more volume with the shape and atoms relaxed, at 0 K", "program": "dft", "known_error": "In our tests of r²SCAN on three strongly magnetic metals, the net moment's fall with pressure was within 12% of the measured one in two of them, but three times too small in YFe₂, and in 29 crystals whose d ln m/d ln V was 1 or more, another meta-GGA found no magnetic order in half, and typically differed by a factor of two in the rest."}, "notes": ["The values leave out spin–orbit coupling."], "caution": "The crystal's structure or ground state is in some doubt; see the notes after the results.", "structure": {"cell": {"a": 4.805, "c": 6.836}, "sites": [["Pd", "2c", "1/3", "2/3", 0], ["Pt", "1a", 0, 0, 0], ["Pt", "6k", 0.333, 0, 0.3315]], "relaxed_in": "r²SCAN", "starting_structure": "a calculated one from the Alexandria database"}, "values": {"log_moment_slope_with_log_volume": null, "hydrostatic_bulk_modulus_GPa": 245}, "ground_state": {"method": "r²SCAN", "program": "dft", "energy_above_hull_meV_per_atom": 9, "magnetic_order": "ferromagnetic", "kind_of_order_is_decided_in_this_method": false}, "notes_on_the_results": {"notes": ["With 2% less and more volume (steps of 0.02 in ln V), and the shape and atoms relaxed, in the same magnetic order, the pressure changes by +5.21 and −4.57 GPa, which is a bulk modulus of 245 GPa. Each 1% of volume changes a by 0.33% and c by 0.33%.", "The moments are lost when squeezed, so no slope is given. From the squeezed cell to the stretched one, the integral of the spin density's size is 0.000, 0.157 and 0.279 μB per atom.", "The remaining notes are on the crystal's structure and ground state.", "The magnetic order is undecided, since the lowest states are too close to rank with confidence. DFT often gives a metal weak moments that the real one lacks, so this one's may not be real.", "The moments vanish in a run with spin–orbit coupling, so the magnetic order that is given may exist only without it."]}, "run_times": {"this_property": ["r²SCAN relaxation in a fixed cell, 9 runs (9 atoms, 648 k-points, spin-polarised): from 14 s (2 steps) to 38 s (3 steps) on 16 vCPUs, summing to 4.2 min."]}}